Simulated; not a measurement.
{"material": "amorphous SiO₂/largely crystalline HfO₂ with an oxide layer of 50% In and 50% Nb", "family": "dipole layers between amorphous silica and largely crystalline hafnia", "design": {"dopant": "Nb", "codopant": "In", "share": 50}, "added_cations_1e14_per_cm2": {"In": 3.63, "Nb": 3.63}, "method": "Learned potentials made this structure. NEP89 quenched the two films, and PET-MAD relaxed them, and then, with every mass set to 25 u, melted the middle of the stack at 5000 K, held it at 3200 K for 4.5 ps, cooled it to 1400 K in 9 ps and then to 100 K, and relaxed it. r²SCAN at 500 eV (PAW, Γ point, dipole correction) then relaxed it for up to 12 steps, towards 0.12 eV/Å. Atoms tagged 0 stayed where the potentials put them, and those tagged 2 moved as one body. The undoped stacks' and crystalline oxides' values were calculated beforehand in the DFT code, with the same PAW files. A threshold shift is the vacuum step of a blank, which is the same stack with a layer of HfO₂, less this stack's.", "check_against_measurements": "This method missed its check: for six elements, differences between mean shifts were 0.32 V off, where 0.25 was allowed and predicting no change gives 0.44. That supports a large change's direction, and not its size. The other quantities are unchecked. No measured shift was compared for In. No measured shift was compared for Nb.", "limits": "There is no silicon channel, gate metal or fixed charge, and the layer was put at the interface by hand. The potentials have no explicit long-range electrostatics. PET-MAD's energies favour large dipoles more than r²SCAN's do, so it probably exaggerates differences between layers. The slab's free faces can set its gap. The melt's height is fixed by an assumed volume for each oxide, which the added thickness mostly repeats.", "note": "This is one small glass. Its step scatters from glass to glass by 0.6 to 1.2 V, depending on the layer, so only the mean of many is a prediction. A state's shares are as the DFT code divides it among the atoms, and another division would give other shares.", "zero_of_the_shifts": "The blank only adds HfO₂ to HfO₂, which should shift nothing, yet its vacuum step lies 0.26 ± 0.05 V from that of the stack with no layer, for an unknown cause. So the zero of these shifts is unsure by about that much, and those from the blank were mostly more negative than the measured ones. This layer's mean shift is negative from the blank and positive from the stack with no layer, so the calculation doesn't show which way it moves a threshold.", "threshold_shift_of_all_cells_V": {"mean": -0.036, "standard_error": 0.068, "cells": 126, "mean_from_the_stack_with_no_layer": 0.229}, "r2SCAN": {"vacuum_step_hafnia_less_silica_eV": -2.165, "slab_gap_eV": 3.426, "highest_filled_state_shares": {"O": 0.95, "Si": 0.01, "Hf": 0.03, "In": 0.01, "Nb": 0.0}, "lowest_empty_state_shares": {"O": 0.33, "Si": 0.0, "Hf": 0.04, "In": 0.03, "Nb": 0.6}, "threshold_shift_V": 0.49, "largest_force_left_eV_per_angstrom": 0.219, "dopants": {"In": {"effective_coordination_number": 4.69, "oxygen_bond_angstrom": 2.119, "share_of_its_oxygens_on_Si": 0.2, "share_of_its_oxygens_on_Hf": 0.55}, "Nb": {"effective_coordination_number": 4.5, "oxygen_bond_angstrom": 1.899, "share_of_its_oxygens_on_Si": 0.13, "share_of_its_oxygens_on_Hf": 0.47}}, "Si_O_Si_bridges": 43, "oxygens_on_one_Si": 10, "O_O_bonds": 0}, "structure_from_the_learned_potentials": {"cell_angstrom": [10.5, 10.5, 30.0], "elements": "O O O Si O O O Si Si Si O O O O Si O O O O O O O O O O Si Si O O O Si Si O Si O O Si O O O Si Si Si O Si O O Si O O O O O O O O Si O Si O O Si Si O Si O Si Si O Si O O O Hf O O Hf O O Hf O O O Hf O O Hf Hf Hf O O Hf Hf O O O Hf Hf O O O O O O O Hf O Hf Hf Hf O O O O O O O Hf O O Hf O O Hf O Hf O O O Hf Hf O Hf O O O O O O O O Hf Hf O O O O In O Nb O O In O Nb O In O O O O Nb O Nb O O In O", "tags": "100111011010110110000010100110101110001000001010011100100010110000110111221221111112122221112211212222122111121212221111221121111111212112222121111111111111111111111111", "positions_angstrom": [[6.712, 8.577, 12.218], [8.244, 7.063, 5.366], [1.873, 1.411, 7.185], [1.995, 3.241, 11.42], [1.028, 4.095, 12.382], [2.15, 6.209, 10.384], [1.326, 9.439, 7.454], [6.144, 5.147, 10.651], [10.001, 2.718, 9.796], [7.905, 9.722, 8.662], [8.04, 3.063, 12.77], [9.821, 8.393, 6.644], [5.047, 0.142, 11.963], [4.453, 1.543, 15.025], [4.308, 3.884, 6.574], [0.966, 8.228, 11.639], [5.614, 3.622, 10.343], [9.495, 9.501, 8.991], [7.973, 9.884, 5.451], [5.726, 4.216, 5.851], [7.394, 2.097, 5.718], [3.8, 10.243, 7.68], [2.151, 10.446, 12.483], [7.485, 3.846, 7.768], [7.293, 5.656, 9.618], [7.238, 3.66, 6.155], [0.405, 1.994, 6.935], [0.921, 2.443, 10.519], [6.729, 5.241, 12.204], [1.698, 5.361, 7.921], [2.094, 7.04, 11.739], [2.68, 9.256, 8.302], [2.981, 3.951, 10.369], [2.143, 9.35, 11.362], [8.903, 1.861, 10.61], [7.784, 0.582, 7.781], [1.443, 4.853, 6.391], [3.001, 4.612, 5.88], [8.014, 5.041, 14.497], [8.394, 4.509, 5.376], [8.338, 4.94, 8.626], [3.43, 1.327, 7.575], [1.965, 6.646, 8.86], [0.536, 7.417, 8.917], [6.53, 10.023, 11.573], [4.382, 4.26, 8.178], [9.451, 4.236, 9.612], [0.031, 8.687, 8.047], [7.431, 8.528, 7.623], [2.333, 9.767, 9.824], [3.321, 8.18, 11.679], [7.543, 0.518, 12.353], [0.649, 3.451, 6.298], [0.347, 5.81, 5.587], [6.959, 9.909, 9.973], [4.195, 2.248, 6.487], [9.213, 5.822, 5.902], [9.158, 5.789, 7.529], [7.17, 4.233, 13.407], [9.852, 1.128, 6.054], [2.295, 6.175, 13.058], [9.208, 6.106, 14.781], [8.248, 0.815, 6.227], [3.086, 7.684, 8.242], [8.273, 8.459, 6.208], [10.147, 2.132, 8.33], [1.198, 5.097, 13.647], [4.215, 3.395, 9.523], [3.798, 1.894, 9.047], [8.602, 1.684, 12.174], [10.325, 5.981, 13.634], [4.941, 6.186, 10.704], [9.221, 1.045, 22.358], [5.298, 9.881, 23.059], [9.158, 5.836, 20.0], [4.024, 2.739, 24.256], [5.497, 6.202, 22.746], [0.168, 4.347, 18.415], [9.578, 7.863, 21.88], [3.627, 4.224, 20.07], [1.346, 1.045, 17.367], [6.549, 0.755, 19.221], [2.542, 2.413, 19.742], [2.917, 7.764, 24.003], [4.813, 5.13, 16.348], [1.129, 4.415, 22.563], [5.391, 2.668, 22.716], [7.851, 1.002, 23.894], [0.46, 6.411, 22.546], [1.918, 1.24, 14.802], [6.431, 2.512, 16.909], [8.192, 7.669, 20.176], [2.677, 4.418, 23.866], [3.478, 9.719, 24.451], [9.176, 4.029, 22.136], [7.203, 6.832, 21.723], [0.059, 2.613, 22.823], [3.847, 0.828, 20.184], [6.096, 8.15, 23.548], [6.946, 5.989, 24.244], [3.883, 4.322, 22.22], [6.412, 4.387, 22.339], [3.39, 2.936, 16.788], [8.811, 9.523, 23.856], [1.223, 8.359, 23.093], [9.05, 5.608, 17.886], [7.101, 9.922, 16.944], [7.592, 7.982, 16.685], [9.4, 3.814, 20.08], [8.072, 7.623, 23.418], [5.837, 3.654, 14.131], [9.22, 2.672, 24.376], [4.09, 0.569, 18.106], [1.546, 2.748, 24.428], [1.648, 6.173, 24.307], [1.201, 0.756, 22.888], [4.696, 9.531, 20.605], [8.234, 0.663, 20.389], [9.934, 1.306, 13.028], [7.771, 2.633, 20.585], [10.308, 9.852, 22.295], [3.951, 7.792, 22.345], [10.129, 10.178, 20.358], [6.504, 2.8, 19.021], [6.235, 0.059, 24.634], [5.17, 6.276, 18.178], [7.687, 9.404, 21.052], [0.183, 2.402, 20.735], [2.169, 10.22, 20.068], [3.264, 7.841, 20.35], [0.838, 1.077, 19.336], [1.617, 4.317, 14.966], [7.983, 4.315, 23.741], [5.503, 7.835, 16.618], [6.514, 0.94, 22.33], [1.696, 6.79, 20.925], [8.986, 7.705, 18.157], [6.745, 2.754, 24.224], [9.376, 6.048, 23.754], [3.901, 0.942, 22.38], [4.102, 6.03, 24.265], [3.701, 0.938, 13.216], [2.776, 1.138, 24.027], [4.991, 2.57, 20.564], [4.539, 6.24, 20.39], [8.488, 7.534, 15.005], [7.162, 6.024, 17.267], [5.522, 9.512, 18.432], [9.477, 2.446, 15.719], [10.495, 1.194, 14.822], [3.292, 9.709, 15.812], [8.107, 3.889, 18.477], [5.204, 7.319, 12.346], [9.269, 1.266, 18.657], [3.009, 1.057, 16.501], [9.996, 5.717, 16.157], [1.659, 4.905, 16.949], [3.82, 7.953, 18.393], [9.712, 10.274, 15.591], [5.308, 4.354, 18.893], [4.366, 7.508, 14.176], [3.722, 7.884, 15.819], [2.307, 6.829, 16.179], [5.093, 3.38, 15.878], [2.992, 5.279, 18.513], [6.496, 7.743, 19.039], [8.296, 1.09, 16.821], [3.079, 2.505, 12.364]]}, "structure_after_r2SCAN": {"cell_angstrom": [10.5, 10.5, 30.0], "elements": "O O O Si O O O Si Si Si O O O O Si O O O O O O O O O O Si Si O O O Si Si O Si O O Si O O O Si Si Si O Si O O Si O O O O O O O O Si O Si O O Si Si O Si O Si Si O Si O O O Hf O O Hf O O Hf O O O Hf O O Hf Hf Hf O O Hf Hf O O O Hf Hf O O O O O O O Hf O Hf Hf Hf O O O O O O O Hf O O Hf O O Hf O Hf O O O Hf Hf O Hf O O O O O O O O Hf Hf O O O O In O Nb O O In O Nb O In O O O O Nb O Nb O O In O", "tags": "100111011010110110000010100110101110001000001010011100100010110000110111221221111112122221112211212222122111121212221111221121111111212112222121111111111111111111111111", "positions_angstrom": [[6.97, 8.33, 12.142], [8.244, 7.063, 5.366], [1.873, 1.411, 7.185], [2.228, 3.169, 11.452], [1.443, 3.953, 12.62], [2.216, 6.128, 10.344], [1.326, 9.439, 7.454], [6.429, 4.873, 10.774], [10.095, 2.765, 9.802], [7.905, 9.722, 8.662], [8.369, 2.512, 13.278], [9.821, 8.393, 6.644], [5.525, 0.088, 12.219], [4.95, 1.615, 15.125], [4.308, 3.884, 6.574], [1.308, 8.146, 11.768], [5.795, 3.455, 10.229], [9.495, 9.501, 8.991], [7.973, 9.884, 5.451], [5.726, 4.216, 5.851], [7.394, 2.097, 5.718], [3.8, 10.243, 7.68], [2.669, 10.199, 12.659], [7.485, 3.846, 7.768], [7.28, 5.641, 9.614], [7.238, 3.66, 6.155], [0.405, 1.994, 6.935], [1.061, 2.621, 10.477], [7.482, 4.589, 11.971], [1.698, 5.361, 7.921], [2.412, 6.942, 11.687], [2.68, 9.256, 8.302], [3.236, 3.961, 10.495], [2.46, 9.265, 11.404], [9.122, 1.926, 10.782], [7.784, 0.582, 7.781], [1.443, 4.853, 6.391], [3.001, 4.612, 5.88], [8.624, 4.93, 14.321], [8.394, 4.509, 5.376], [8.338, 4.94, 8.626], [3.43, 1.327, 7.575], [1.965, 6.646, 8.86], [0.536, 7.417, 8.917], [6.882, 9.843, 11.645], [4.382, 4.26, 8.178], [9.469, 4.245, 9.595], [0.031, 8.687, 8.047], [7.431, 8.528, 7.623], [2.402, 9.752, 9.866], [3.656, 8.058, 11.445], [8.147, 0.088, 12.325], [0.649, 3.451, 6.298], [0.347, 5.81, 5.587], [7.024, 9.876, 10.002], [4.195, 2.248, 6.487], [9.213, 5.822, 5.902], [9.158, 5.789, 7.529], [7.715, 3.969, 13.425], [9.852, 1.128, 6.054], [2.828, 6.081, 12.96], [9.74, 6.0, 14.79], [8.248, 0.815, 6.227], [3.086, 7.684, 8.242], [8.273, 8.459, 6.208], [10.147, 2.132, 8.33], [1.789, 5.068, 13.75], [4.341, 3.359, 9.511], [3.798, 1.894, 9.047], [9.033, 1.409, 12.3], [10.954, 6.003, 13.746], [5.228, 5.763, 11.294], [9.929, 1.08, 22.499], [6.005, 9.917, 23.2], [9.857, 5.871, 20.145], [4.731, 2.774, 24.397], [6.204, 6.237, 22.887], [0.899, 4.398, 18.54], [10.284, 7.904, 22.018], [4.363, 4.241, 20.236], [2.0, 1.128, 17.532], [7.275, 0.788, 19.324], [3.252, 2.456, 19.917], [3.625, 7.8, 24.143], [5.422, 5.17, 16.51], [1.837, 4.45, 22.704], [6.098, 2.704, 22.857], [8.559, 1.037, 24.035], [1.167, 6.446, 22.687], [2.492, 1.128, 14.915], [7.027, 2.592, 16.981], [8.899, 7.694, 20.296], [3.385, 4.453, 24.006], [4.186, 9.755, 24.592], [9.876, 4.051, 22.279], [7.91, 6.879, 21.855], [0.766, 2.648, 22.964], [4.56, 0.869, 20.325], [6.804, 8.185, 23.688], [7.653, 6.025, 24.384], [4.591, 4.357, 22.361], [7.119, 4.423, 22.48], [3.96, 3.027, 16.931], [9.519, 9.558, 23.997], [1.93, 8.395, 23.234], [9.78, 5.625, 17.971], [7.737, 9.917, 17.022], [8.231, 7.959, 16.762], [10.098, 3.866, 20.215], [8.78, 7.659, 23.558], [6.287, 3.788, 14.205], [9.927, 2.707, 24.516], [4.798, 0.676, 18.242], [2.254, 2.783, 24.569], [2.355, 6.208, 24.448], [1.909, 0.791, 23.028], [5.396, 9.559, 20.734], [8.937, 0.707, 20.537], [10.479, 1.056, 12.979], [8.473, 2.677, 20.692], [11.016, 9.887, 22.435], [4.658, 7.827, 22.485], [10.835, 10.214, 20.505], [7.227, 2.834, 19.098], [6.942, 0.094, 24.774], [5.91, 6.284, 18.313], [8.403, 9.437, 21.17], [0.868, 2.438, 20.87], [2.876, 10.268, 20.204], [4.0, 7.833, 20.485], [1.549, 1.113, 19.495], [2.374, 4.428, 15.078], [8.691, 4.351, 23.882], [6.156, 7.765, 16.655], [7.222, 0.976, 22.47], [2.42, 6.827, 21.091], [9.673, 7.702, 18.225], [7.452, 2.79, 24.365], [10.083, 6.083, 23.894], [4.608, 0.978, 22.521], [4.81, 6.065, 24.406], [4.091, 0.91, 13.326], [3.484, 1.173, 24.168], [5.725, 2.586, 20.703], [5.291, 6.278, 20.553], [9.01, 7.414, 15.058], [7.84, 6.014, 17.431], [6.217, 9.572, 18.551], [10.134, 2.269, 15.7], [11.077, 0.988, 14.783], [3.854, 9.735, 16.182], [8.842, 3.904, 18.585], [5.344, 7.292, 12.537], [9.963, 1.26, 18.779], [3.638, 1.104, 16.659], [10.46, 5.522, 16.159], [2.468, 4.84, 17.116], [4.553, 7.997, 18.502], [10.353, 10.119, 15.686], [6.041, 4.385, 19.061], [4.609, 7.724, 14.352], [4.263, 7.914, 16.124], [2.853, 6.859, 16.501], [5.673, 3.433, 15.971], [3.724, 5.333, 18.726], [7.21, 7.802, 19.13], [9.015, 1.015, 16.949], [3.286, 2.229, 12.238]]}, "run_times": ["melt and quench of 2 cells with the learned potential PET-MAD, 64 runs (168 atoms): 4,223 to 6,777 s each on 4 vCPUs (AMD EPYC).", "r²SCAN relaxation, 127 runs (168 atoms): 143 to 1,041 s each on 16 vCPUs (AMD EPYC, Intel Xeon).", "HSE06 single point, 4 runs (168 atoms): 606 to 761 s each on 16 vCPUs (AMD EPYC, Intel Xeon)."]}